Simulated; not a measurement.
{"formula": "Zr9Co7In14", "space_group": "Fm-3m", "property": "magnetocrystalline anisotropy and orbital moments", "method": {"name": "r²SCAN with spin–orbit coupling, by second variation with a local stand-in for r²SCAN's exchange–correlation kernel in the spins' response", "program": "dft", "known_error": "We haven't tested its orbital moments against measurements."}, "notes": ["Orbital moments are means over a site's atoms, within atomic spheres, in second variation, and positive where parallel to the atom's spin.", "The finest k-mesh has 64 points, with 309 empty bands and a smearing of 0.1 eV.", "An element's sites are numbered as they come in the structure.", "The remaining notes are on the crystal's structure and ground state.", "r²SCAN puts the magnetic metals Cr, Fe and Co too low in energy beside many of their compounds, so one that has been made can seem unstable, most of all where that element is among its competing phases.", "r²SCAN can give a metal moments that are too large, or that the real one lacks, and can choose the wrong order."], "structure": {"cell": {"a": 13.278}, "sites": [["Zr", "4a", 0, 0, 0], ["Zr", "32f", 0.3789, 0.3789, 0.3789], ["Co", "4b", 0.5, 0.5, 0.5], ["Co", "24e", 0.2776, 0, 0], ["In", "8c", 0.25, 0.25, 0.25], ["In", "48h", 0, 0.1707, 0.1707]], "relaxed_in": "r²SCAN", "starting_structure": "a calculated one from the Materials Project"}, "values": {"anisotropy_constant_MJ_per_m3": null, "spin_magnetisation_T": 0.06, "orbital_moments_μB": {"spins along a": {"Zr1": -0.005, "Zr2": -0.002, "Co1": 0.054, "Co2": 0.016}}}, "ground_state": {"method": "r²SCAN", "program": "dft", "energy_above_hull_meV_per_atom": 17, "magnetic_order": "ferromagnetic"}, "notes_on_the_results": {"notes": ["Spin–orbit coupling is added to the collinear state by second variation. In r²SCAN the spin moments within atomic spheres are Zr1 −0.09, Zr2 −0.04, Co1 1.78, Co2 0.32 μB.", "The crystal and its order are cubic, so to second order in the coupling no direction is favoured. The fourth-order constant that is left isn't calculated. In a metal it is usually some hundredths of a MJ/m³, but can be much more where an atom has a large orbital moment."]}, "run_times": {"this_property": ["r²SCAN single point with force-theorem magnetic anisotropy (30 atoms, 4×4×4 k-mesh, spin-polarised): 1.8 min on 16 vCPUs (AMD EPYC)."]}}